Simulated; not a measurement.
{"material": "amorphous Al₃₈La₃₁Hf₂₄Zr₇ oxide", "nominal_atomic_percent": {"Al": 14.31, "Hf": 9.04, "La": 11.68, "O": 62.34, "Zr": 2.64}, "how_its_cells_were_made": "The learned potential PET-MAD-S 1.6 cooled 6 melts of about 100 atoms (starting temperature 4200 to 4500 K) at 93 to 99 K/ps, with its pressure corrected to DFT's, to 45% of their starting temperature, and then to 300 K in a few ps. VASP, in r²SCAN+rVV10 without spin, then relaxed each glass's atoms and volume at 0 K. Springs kept the hot anions from pairing. So fast a quench leaves more disorder than a real glass has, and the composition may really crystallise or unmix.", "cell": "Number 6 of 6. One cell's values scatter about the glass's.", "atoms_in_the_cell": {"Al": 15, "Hf": 9, "La": 11, "O": 63, "Zr": 3}, "structure": {"method": "A learned potential's quench, last relaxed in r²SCAN+rVV10 by our DFT code.", "cubic_cell_side_angstrom": 11.065, "positions_angstrom": {"Al": [[3.84, 1.73, 2.87], [1.27, 10.27, 10.83], [7.15, 7.28, 9.54], [7.2, 6.54, 2.75], [6.65, 1.29, 5.43], [11.01, 8.12, 1.58], [3.83, 10.4, 1.86], [5.92, 5.4, 7.99], [5.47, 6.18, 0.3], [3.31, 8.8, 4.97], [10.78, 1.79, 9.19], [4.77, 3.42, 0.4], [4.37, 9.52, 10.5], [6.24, 0.77, 10.06], [3.33, 6.38, 6.65]], "Hf": [[10.12, 7.87, 9.86], [7.0, 0.96, 2.57], [7.49, 9.2, 0.82], [8.7, 9.44, 4.01], [9.36, 6.35, 7.39], [6.3, 7.37, 5.71], [3.27, 1.29, 6.09], [10.34, 1.3, 5.62], [4.28, 9.79, 7.62]], "La": [[1.03, 10.46, 3.53], [8.02, 10.1, 7.46], [10.01, 1.24, 1.17], [2.27, 6.86, 9.7], [9.41, 3.89, 3.6], [2.87, 2.07, 9.43], [0.92, 4.35, 7.1], [1.4, 4.85, 1.42], [0.75, 9.74, 7.16], [8.53, 4.44, 0.15], [4.97, 4.43, 4.04]], "O": [[7.24, 6.6, 7.5], [4.57, 7.58, 4.52], [7.26, 10.98, 4.45], [1.49, 8.67, 5.03], [3.25, 9.25, 3.09], [3.13, 5.43, 3.01], [1.23, 0.66, 5.63], [9.72, 8.52, 7.9], [3.76, 6.76, 0.47], [6.55, 3.81, 8.19], [10.35, 8.37, 3.28], [9.95, 10.26, 5.47], [5.55, 6.21, 2.21], [0.59, 0.76, 10.36], [5.04, 0.46, 2.55], [7.69, 8.97, 9.66], [5.11, 9.27, 1.01], [3.75, 8.56, 9.22], [8.04, 8.31, 5.49], [7.39, 0.95, 8.77], [8.7, 6.39, 9.59], [6.96, 5.92, 4.43], [8.22, 1.68, 6.24], [0.81, 3.11, 9.05], [0.52, 9.84, 1.28], [2.85, 2.8, 7.25], [5.01, 5.77, 6.5], [0.8, 9.08, 9.61], [7.46, 8.29, 2.73], [5.3, 1.06, 6.52], [10.37, 0.86, 7.75], [8.46, 5.51, 2.14], [1.49, 7.36, 2.37], [6.99, 0.14, 0.46], [3.13, 3.89, 10.97], [8.09, 2.44, 1.79], [9.28, 2.46, 9.86], [5.1, 2.0, 10.5], [2.57, 0.7, 2.3], [10.31, 1.26, 3.57], [6.09, 4.53, 0.21], [3.56, 2.38, 4.45], [9.31, 4.38, 7.63], [0.21, 6.85, 0.22], [6.56, 2.43, 4.09], [8.5, 10.59, 2.25], [2.09, 5.95, 5.51], [6.88, 7.27, 0.29], [3.68, 10.35, 5.61], [5.19, 10.59, 9.37], [10.53, 3.49, 1.32], [5.6, 6.35, 9.44], [4.59, 3.08, 2.1], [0.06, 6.46, 8.49], [3.27, 8.15, 6.77], [5.98, 9.02, 6.93], [2.72, 0.06, 7.93], [10.28, 6.3, 5.66], [2.85, 5.54, 8.08], [9.45, 8.58, 0.59], [2.99, 10.36, 0.16], [10.65, 3.2, 5.53], [0.23, 5.12, 3.36]], "Zr": [[3.69, 7.23, 2.46], [0.65, 6.8, 4.34], [8.15, 2.71, 8.04]]}}, "density": {"method": "The volume that VASP's r²SCAN+rVV10 gave after the learned potential's quench.", "known_error": "It was 4% from the measured density (root mean square) in 45 oxide glasses and dense films.", "g_per_cm3": 5.91}, "thermal_conductivity": {"method": "Calculated by the harmonic theory of Allen and Feldman, in r²SCAN+rVV10 without spin, by our plane-wave PAW DFT code. That relaxed the cell's atoms again at its volume, to 0.003 eV/Å, and found its force constants by perturbation theory, at 500 eV and Γ. They were interpolated to 4×4×4 wavevectors, with the long-ranged forces of the Born charges. A mode's diffusivity sums its couplings to the others by the heat flux, and we gave that sum's delta function a Gaussian's standard deviation of 1.1 meV, which is four spacings of the lower half of the modes. The modes have Bose–Einstein statistics, and the structure is frozen at every temperature. Anharmonicity, the long free paths of sound waves, any electrons' heat and a film's interfaces are left out.", "known_error": "It usually reads low, and it failed its check on films. For about 55 bulk oxide glasses at room temperature, it gave a median 0.8 of the measured value, and 0.65 to 1.1 for eight in ten. About a quarter of those were measured as diffusivities, which we multiplied by our own heat capacities. For 19 oxide and nitride films the median was 0.8 too, but that range was 0.5 to 1.6, and it predicted the changes between one laboratory's films no better than assuming none. In–Zn and In–Ga–Zn oxides read 0.45 to 0.75, and no oxide of Hf or Zr could be checked. Other temperatures are nearly unchecked, and the cold values can be much lower still, as Si₃N₄'s was at 100 K.", "at_300_k_w_per_m_k": 0.803, "along_x_y_and_z_at_300_k_w_per_m_k": [0.77, 0.792, 0.847], "by_temperature_w_per_m_k": {"100 K": 0.391, "150 K": 0.546, "200 K": 0.661, "250 K": 0.744, "300 K": 0.803, "400 K": 0.878, "500 K": 0.92, "600 K": 0.946}}, "dielectric_response": {"method": "Perturbation theory in r²SCAN+rVV10 by our DFT code, on a shifted 2×2×2 mesh, with the ions' part from the harmonic modes at Γ. One soft mode can dominate that part in a cell.", "known_error": "These weren't themselves checked against measurements. In 356 oxide cells both constants were a median 2% above those of a method in VASP, whose static constant erred by about 25% against measured oxides. That one was 1.6 to 1.8 times too high for five of nine films with much La or Zr, and only 0.4 to 0.6 of the four highest measured constants, those of Nb₂O₅, SrTa₂O₆, LaLuO₃ and a bismuth borate.", "electronic_dielectric_constant": 3.73, "static_dielectric_constant": 19.1, "mean_born_charges_e": {"Al": 2.8, "Hf": 4.77, "La": 4.1, "O": -2.29, "Zr": 4.87}}, "run_times": ["r²SCAN+rVV10 relaxation, perturbation theory with a field and Allen–Feldman sums in our DFT code (101 atoms): 720 s on 16 vCPUs (AMD EPYC)."]}